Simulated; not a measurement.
{"formula": "NdP5O14", "space_group": "P2_1/c", "property": "refractive index and optical absorption", "method": {"name": "r²SCAN by independent particles, moved to HSE06's gap, without excitons, local fields, phonons or spin–orbit coupling", "program": "our DFT code", "known_error": "We have no test with 4f electrons held in the core, and in our tests on 54 other crystals with direct gaps over 1.2 eV, it missed the refractive index measured below the gap by 3% on average."}, "notes": ["The 4f electrons of Nd are held in the core, so every transition from or to them is missing, and the real crystal can absorb light below these onsets.", "The onsets share the error of HSE06's gap. In our tests on 19 crystals other than halides to which it gave over 6 eV, HSE06 missed the measured gap, mostly an edge of absorption, by 0.65 eV on average, and was usually too narrow.", "The remaining notes are on the crystal's structure and ground state.", "Nd is calculated as trivalent, with its 4f electrons held in the core, so their moment and levels are left out. Its PAW file is pslibrary's, regenerated with an added f projector that was set by agreement with VASP.", "The gap in r²SCAN is usually too narrow, but the 4f levels that are left out, above all Pr's and Tb's, can really lie inside a wide gap, and make the real one narrower still."], "structure": {"cell": {"a": 8.795, "b": 9.036, "c": 13.058, "beta": 90.65}, "sites": [["Nd", "4e", 0.223, 0.1907, 0.0015], ["P", "4e", 0.0101, 0.5075, 0.7047], ["P", "4e", 0.1858, 0.7462, 0.4998], ["P", "4e", 0.2525, 0.5477, 0.1647], ["P", "4e", 0.2757, 0.5519, 0.8369], ["P", "4e", 0.492, 0.0028, 0.8253], ["O", "4e", 0.0329, 0.6858, 0.9928], ["O", "4e", 0.0835, 0.1189, 0.8494], ["O", "4e", 0.0875, 0.1148, 0.1516], ["O", "4e", 0.0877, 0.5678, 0.2057], ["O", "4e", 0.1324, 0.5999, 0.7721], ["O", "4e", 0.2099, 0.5847, 0.4984], ["O", "4e", 0.2678, 0.0951, 0.3836], ["O", "4e", 0.2749, 0.6927, 0.1009], ["O", "4e", 0.2807, 0.0902, 0.6089], ["O", "4e", 0.2957, 0.684, 0.9133], ["O", "4e", 0.3605, 0.5795, 0.2578], ["O", "4e", 0.4141, 0.5816, 0.7658], ["O", "4e", 0.4169, 0.1153, 0.1261], ["O", "4e", 0.423, 0.123, 0.8854]], "relaxed_in": "r²SCAN", "starting_structure": "a measured one from the Crystallography Open Database"}, "values": {"refractive_index_at_long_wavelengths": 1.61, "electronic_permittivity": 2.58, "refractive_index_at_589_nm": 1.62, "refractive_index_at_589_nm_by_polarisation": {"at 33° from c": 1.61, "at 32° from a": 1.61, "along b": 1.63}, "birefringence_at_long_wavelengths": 0.022, "birefringence_at_589_nm": 0.023, "abbe_number": 79, "onset_of_direct_absorption_at_1_per_μm_eV": 8.13, "onset_above_band_gap_eV": 0.59, "onset_of_direct_absorption_at_10_per_μm_eV": 8.59, "direct_absorption_at_589_nm_per_μm": 0, "efficiency_of_an_ideal_solar_cell_0.5_μm_thick_by_direct_absorption_percent": 0.0}, "measured": ["Measured: refractive index 1.62 (single crystal)."], "ground_state": {"method": "r²SCAN", "program": "our DFT code", "energy_above_hull_meV_per_atom": 0, "magnetic_order_without_4f_moments": "none"}, "notes_on_the_results": {"notes": ["Every transition is moved up by 1.20 eV, which makes the least direct gap 7.54 eV, as in HSE06. That is also its band gap.", "The transition across r²SCAN's least direct gap, at Γ, is forbidden or nearly so: its Kane energy 2|p|²/m is under 0.01 eV. The first transition at that point whose mean Kane energy is 1 eV or more lies 0.89 eV higher.", "Direct absorption that is under 1 per μm, but can still matter in a thick piece, begins at the least direct gap of 7.54 eV.", "Some polarisation reaches 1 per μm at 8.09 eV, and at 8.26 eV all of them do, a spread of 0.17 eV. The first polarisation lies at 6° from a and the last nearly perpendicular to the ab plane, 89° apart.", "Up to 15 eV, the mean ε₂, smoothed by 0.1 eV, has a peak of 3.4 at 10.8 eV."]}, "run_times": {"this_property": ["Our DFT code, HSE06 single point with band energies (80 atoms, 6 k-points, bands at 6 k-points): 8.7 min on 32 vCPUs (AMD EPYC).", "Our DFT code, r²SCAN single point with independent-particle optics (80 atoms, 24 k-points, 12-point k-mesh for the optics, 502 bands, k·p interpolation between the k-points): 2.1 min on 16 vCPUs (AMD EPYC).", "Our DFT code, r²SCAN single point with independent-particle optics (80 atoms, 24 k-points, 1 k-point for the optics, 177 empty bands): 63 s on 16 vCPUs (AMD EPYC).", "Together these used 5.5 vCPU-hours."]}}